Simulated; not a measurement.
{"formula": "DyMn2Si2", "space_group": "I4/mmm", "property": "plasma frequency and Fermi velocity", "method": {"name": "r²SCAN", "program": "Our DFT code and BoltzTraP2 26.3.1", "known_error": "In our tests on 28 metals, its plasma frequencies missed the measured ones by 13% in the median and were mostly too high, most of all in the magnets Fe and FeSn, at 1.7 and 2.6 times the measured."}, "notes": ["BoltzTraP2 interpolated the bands from 140 irreducible k-points. The sums over the Fermi surface are at 300 K, without spin–orbit coupling. The plasma frequency is Drude's, unscreened. All electrons are taken to have one mean free path λ, which isn't calculated. Correlations that make electrons heavier are left out.", "These are the figures of the magnetic order that is given, and can change much with that order.", "The remaining notes are on the crystal's structure and ground state.", "Dy is calculated as trivalent, with its 4f electrons held in the core, so their moment and levels are left out. Its PAW file is pslibrary's, regenerated with an added f projector that was set by agreement with VASP.", "r²SCAN can give a metal moments that are too large, or that the real one lacks, and can choose the wrong order."], "values": {"plasma_frequency_eV": 3.34, "rms_fermi_velocity_1e5_m_per_s": 4.26, "resistivity_times_mean_free_path_1e-16_ohm_m2": 19.1, "lowest_plasma_frequency_eV": 3.21, "highest_plasma_frequency_eV": 3.59, "resistivity_times_mean_free_path_along_best_axis_1e-16_ohm_m2": 17.9, "resistivity_times_mean_free_path_along_worst_axis_1e-16_ohm_m2": 19.7}, "structure": {"cell": {"a": 3.876, "c": 10.464}, "sites": [["Dy", "2a", 0, 0, 0], ["Mn", "4d", 0, 0.5, 0.25], ["Si", "4e", 0, 0, 0.3825]], "relaxed_in": "r²SCAN", "starting_structure": "a calculated one from the Materials Project"}, "ground_state": {"method": "r²SCAN", "program": "our DFT code", "energy_above_hull_meV_per_atom": 0, "magnetic_order_without_4f_moments": "antiferromagnetic"}, "notes_on_the_results": {"notes": ["The plasma frequency is 3.21 eV in the ab plane and 3.59 along c, with a root mean square of 3.34.", "The resistivity times λ is 19.7 × 10⁻¹⁶ Ω m² in the ab plane and 17.9 along c, with a harmonic mean of 19.1."]}, "run_times": {"this_property": ["Our DFT code, r²SCAN single point with band energies, 3 runs (10 atoms, 588 k-points, spin-polarised): from 9 s (bands at 56 k-points) to 24 s (bands at 320 k-points) on 16 vCPUs (AMD EPYC), summing to 46 s.", "BoltzTraP2, band interpolation and Boltzmann transport, 2 runs (10 atoms, 12 bands): 3 s (56 irreducible k-points) and 4 s (140 irreducible k-points) on 4 vCPUs (Intel Xeon).", "Together these used 13 vCPU-minutes."]}}